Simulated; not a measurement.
{"formula": "GeNb2O6", "space_group": "Cc", "property": "point defect", "of": {"defect": "F on O's site", "site": ["O", "4a", 0.0599, 0.077, 0.2946]}, "method": {"name": "HSE06 supercell at one k-point, with the atoms held where r²SCAN left them after a search in PBEsol, and corrected for its size", "program": "VASP 6.6.1, with our DFT code for the band gap and the permittivities, and pydefect 0.10.1 for the correction"}, "notes": ["Only the nearest neighbours are listed, so longer bonds may be left out.", "In such a compound of Nb, HSE06's gap may be too wide as well as too narrow, and the levels' depths err with it.", "The remaining notes are on the crystal's structure and ground state.", "The gap in r²SCAN is typically 20 to 30% too narrow, by our tests."], "caution": "Some of these results are doubtful; see the notes after them.", "values": {"host_band_gap_eV": 2.69, "stable_charges": [1, 0], "further_charges_may_be_stable": true, "transition_levels": [{"charges": "+1/0", "above_valence_band_eV": 2.27, "below_conduction_band_eV": 0.42}]}, "structure": {"cell": {"a": 16.862, "b": 4.876, "c": 5.574, "beta": 89.99}, "sites": [["Ge", "4a", 0, 0.1895, 0], ["Nb", "4a", 0.1627, 0.2457, 0.3805], ["Nb", "4a", 0.3255, 0.2567, 0.0232], ["O", "4a", 0.0599, 0.077, 0.2946], ["O", "4a", 0.1321, 0.4588, 0.6309], ["O", "4a", 0.2083, 0.0612, 0.0457], ["O", "4a", 0.2713, 0.4371, 0.3423], ["O", "4a", 0.3483, 0.0415, 0.7598], ["O", "4a", 0.4213, 0.4253, 0.0756]], "relaxed_in": "r²SCAN", "starting_structure": "a guess, made by putting other elements into another crystal's structure, and relaxing or resizing it with learned potentials"}, "ground_state": {"method": "r²SCAN", "program": "our DFT code", "energy_above_hull_meV_per_atom": 17, "magnetic_order": "none"}, "notes_on_the_results": {"notes": ["Charges from +1 to −1 were calculated, in a supercell of 72 atoms whose images lie 10.4 Å apart. There, at one mean-value k-point, away from Γ, VASP relaxed twelve defect structures with PBEsol, and then, with r²SCAN, the best at each charge that the defect held. A relaxation stops, often at its first step in the second functional, once it is predicted to gain under 4 meV more in the first or 8 meV in the second, and that gain is counted. One that runs out of steps may have up to 50 meV left. The size correction (after Kumagai and Oba) uses a static permittivity of 20 to 47 by axis. Of three sites it is on the one that is lowest at a charge of +1, by 0.02 and 0.03 eV in PBEsol. Its other charges were started only there, and on another site its levels may differ. Of the six sites that O has, only three were calculated.", "VASP then ran HSE06 on two of the defect's structures and on the perfect cell, with the atoms held. Those are the states that were stable in r²SCAN or might become so, and the hybrid hasn't tested any other charge. The valence-band top is the perfect cell's highest level, moved by r²SCAN's step from its k-point to the true top, and the gap of 2.7 eV is HSE06's by our DFT code.", "As the Fermi level rises through the gap, the defect's charge goes from +1 to 0. (+1/0) lies 2.27 eV above the valence-band top and 0.42 eV below the conduction-band bottom. No negative state was found to be stable in the gap (but no starting structure put a second electron into the first one's distortion).", "Counting from the valence-band top, the study from r²SCAN's energies, in the same gap, has (+1/0) at 2.26 eV. That study's energy at a charge of 0 isn't plain r²SCAN's, whose self-interaction tends to spread a carrier. The trapped electron's energy is taken from its orbital, as calculated in the same structure without that carrier.", "At a charge of +1, it has 1 Nb at 2.07 Å and 1 Ge at 2.15 Å, where O had 1 Nb at 1.98 Å and 2 Ge at 2.00 Å (of which 1 Ge is now 2.63 Å away). At a charge of 0, with one unpaired electron and 65% of the atoms' spin on one Nb, it has 1 Ge at 2.05 Å and 1 Nb at 2.10 Å, where O had 1 Nb at 1.98 Å and 2 Ge at 2.00 Å (of which 1 Ge is now 2.69 Å away).", "With self-interaction taken out, the study in r²SCAN traps an electron 0.43 eV from the conduction-band bottom, at a charge of 0. Methods can differ by half an eV or more on such a carrier, even on one structure.", "At a charge of −1 the extra electrons spread widely from each of the search's usual starting structures that settled in PBEsol, whose conduction band lies too low. So four distorted starting structures were relaxed again at a k-point where that band lies 0.09 eV higher. None gave a settled structure with those electrons localised in the gap. A DX centre isn't ruled out."], "on_the_method": {"known_error": "Twenty donors' levels were 0.13 eV from measured ones on average, but the eight deeper than 0.1 eV were 0.3 off and the worst 1.2."}}, "run_times": {"this_property": ["Our DFT code, r²SCAN single point (18 atoms, 36 k-points): 14 s on 4 vCPUs (Intel Xeon).", "Our DFT code, HSE06 single point with band energies (18 atoms, 36 k-points, bands at 2 k-points): 46 s on 16 vCPUs (AMD EPYC).", "Our DFT code, r²SCAN single point with band energies (18 atoms, 100 k-points, bands at 4 k-points): 39 s on 4 vCPUs (Intel Xeon).", "Our DFT code, r²SCAN DFPT Γ-point phonons, permittivity and Born charges with their ground state (18 atoms, 72 k-points, further k-points of its own for the field's response): 89 s on 16 vCPUs (AMD EPYC).", "pydefect, finite-size charge corrections, 15 runs: 2 to 3 s each on 4 vCPUs, summing to 31 s.", "Its runs, timed or not, include those on the perfect crystal, and the semilocal search for the defect's structures."]}}